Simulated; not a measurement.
{"formula": "YCu3Pd4O12", "space_group": "Im-3", "property": "relaxed structure and formation energy", "method": {"name": "r²SCAN", "program": "dft", "known_error": "On oxides and halides in our tests, it missed measured formation enthalpies by 0.07 eV per atom and volumes by 1% on average. Its competing phases and elements may have used any of our builds. Put on one zero, their energies agreed within 0.13 meV per atom in nine of ten, but about one magnetic run in fifty ended in another state."}, "notes": ["A learned potential took the relaxation's first steps, and DFT finished it. No distortion of lower symmetry was looked for, except any that an order of spins or orbitals brings, so the crystal may be unstable against one.", "The hull is built from a list of measured and predicted phases of these elements, in the same method. Most of those were relaxed by a learned potential and then loosely by DFT, which in a few left the potential's cell as it was.", "In our tests the cohesive energies of 22 transition metals missed by 0.4 eV per atom on average, and a compound carries its elements' errors in proportion.", "The states at the Fermi level are averaged over about 0.1 eV.", "Our list of phases has no other structure of this formula, so none was compared.", "r²SCAN binds monovalent Cu in oxides too weakly against divalent Cu and the metal, by about 0.1 eV for each Cu atom in our test against measurement. So it makes Cu₂O unstable against CuO and Cu, though the real one is stable.", "Without a U, r²SCAN can turn an insulating oxide or halide with moments into a metal.", "r²SCAN can give a metal moments that are too large, or that the real one lacks, and can choose the wrong order."], "caution": "Some of these results are doubtful; see the notes after them.", "structure": {"cell": {"a": 7.488}, "sites": [["Y", "2a", 0, 0, 0], ["Cu", "6b", 0, 0.5, 0.5], ["Pd", "8c", 0.25, 0.25, 0.25], ["O", "24g", 0, 0.1643, 0.3013]], "relaxed_in": "r²SCAN", "before_relaxation": {"source": "a calculated one from the Alexandria database", "space_group": "Im-3", "cell": {"a": 7.599}, "sites": [["Y", "2a", 0, 0, 0], ["Cu", "6b", 0, 0.5, 0.5], ["Pd", "8c", 0.25, 0.25, 0.25], ["O", "24g", 0, 0.1604, 0.304]]}}, "values": {"formation_energy_eV_per_atom": -0.982, "energy_above_hull_meV_per_atom": 51, "cohesive_energy_eV_per_atom": 4.3, "band_gap_eV": 0.0, "states_at_fermi_level_per_eV_per_atom": 0.27, "unenhanced_sommerfeld_coefficient_mJ_per_K2_per_mol_of_atoms": 0.63, "density_g_per_cm3": 7.1, "volume_Å3_per_atom": 10.5, "magnetic_order": "ferromagnetic", "kind_of_order_is_decided_in_this_method": false, "net_moment_μB_per_formula_unit": 3.3, "dimensions_of_bonding": 3, "is_polar": false, "nearest_neighbours_Å": {"Cu–O": 1.93, "Pd–O": 2.02, "Y–O": 2.57}, "neighbours": {"Y": "12 O at 2.57 Å [YO₁₂ icosahedron]", "Cu": "4 O at 1.93 Å [CuO₄ square, angles 79 to 101°]", "Pd": "6 O at 2.02 Å [PdO₆ octahedron, angles 87 to 93°]", "O": "1 Cu at 1.93 Å, 2 Pd at 2.02 Å and 1 Y at 2.57 Å"}, "shortest_distances_of_other_pairs_Å": {"Y–Pd": 3.24, "Cu–Pd": 3.24, "Y–Cu": 3.74, "Cu–Cu": 3.74, "Pd–Pd": 3.74}, "lowest_mixture_of_other_formulas": [{"formula": "CuPd3O6", "space_group": "Cmmm", "share_of_atoms": 0.5, "formation_energy_eV_per_atom": -0.573, "structure_is_from": "OQMD"}, {"formula": "Y2Pd2O7", "space_group": "Fd-3m", "share_of_atoms": 0.275, "formation_energy_eV_per_atom": -2.147, "structure_is_from": "Alexandria"}, {"formula": "Cu3O4", "space_group": "P2_1/c", "share_of_atoms": 0.175, "formation_energy_eV_per_atom": -0.668, "structure_is_by_analogy": true}, {"formula": "CuO", "space_group": "C2/c", "share_of_atoms": 0.05, "formation_energy_eV_per_atom": -0.771, "structure_is_from": "the Materials Project"}], "energy_above_that_mixture_meV_per_atom": 51}, "notes_on_the_results": {"notes": ["Through its 12 O, Y shares faces with 8 Pd, and edges with 6 Cu. Through its 4 O, Cu shares edges with 2 Y, and corners with 8 Pd. Through its 6 O, Pd shares faces with 2 Y, and corners with 6 Cu and 6 Pd (Pd–O–Pd 136°).", "The formation energy is relative to hcp Y (ferromagnetic in r²SCAN, unlike the real metal; the moments lower that metal by about 40 meV per Y atom), fcc Cu, fcc Pd (ferromagnetic in r²SCAN, unlike the real metal; the moments lower that metal by about 10 meV per Pd atom) and O₂ molecules.", "The magnetic order is undecided, since the lowest states are too close to rank with confidence."]}, "run_times": {"relaxation_and_ground_state": ["The learned potential PET-MAD, first guess at the structure, which DFT may not use (20 atoms): 22 s on 4 vCPUs (AMD EPYC).", "r²SCAN single point, 5 runs (20 atoms): from 7 s (5×5×5 k-mesh, light settings) to 20 s (4×4×4 k-mesh, spin-polarised) on 4 vCPUs (Intel Xeon), summing to 75 s.", "r²SCAN single point, 7 runs (spin-polarised): from 8 s (20 atoms, 5×5×5 k-mesh, light settings) to 54 s (40 atoms, 54 k-points, light settings) on 16 vCPUs, summing to 3.4 min.", "r²SCAN relaxation (20 atoms, 6×6×6 k-mesh, spin-polarised, 5 steps): 15 s on 16 vCPUs (AMD EPYC).", "r²SCAN single point with band energies, 2 runs (20 atoms, 8×8×8 k-mesh, spin-polarised): 16 s (bands at 64 k-points) and 16 s (bands at 9 k-points) on 16 vCPUs.", "Together these used 73 vCPU-minutes."]}}